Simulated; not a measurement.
{"material": "amorphous Si₉₁Ba₉ oxide", "family": "silicate glasses and oxynitrides", "design": {"base": "Si", "second": "Ba", "second_percent": 9, "third": null, "third_percent": 0, "fourth": null, "fourth_percent": 0, "nitrogen": 0}, "nominal_atomic_percent": {"Ba": 3.09, "O": 65.64, "Si": 31.27}, "method": "One cell of this glass, which learned potentials quenched from the melt and DFT then relaxed. One cell's values scatter about the glass's. Springs kept the hot anions from pairing. So fast a quench leaves more disorder than a real glass has, and the composition may really crystallise or unmix. VASP then calculated the cells in r²SCAN+rVV10 at one k-point, without spin. A cell counts as relaxed if no force is over 0.15 eV/Å. A learned potential proposes how the ions follow a strain or a field, and directions in which it slides are pinned. That can leave one cell's modulus a fifth too high. The moduli are Voigt's averages, an upper bound. Neighbours are counted within 1.32 times the cation's usual distance to its three nearest anions, and their means are over the cations. The mean bond length averages each kind of bond's median. The formation energy is from the elements' crystals and molecules, whose runs had their own cutoff and k-meshes, with no correction. The electrons' responses are plain r²SCAN's. The spectrum is of independent electrons on a finer mesh, with the empty bands raised by HSE06's shift. Tauc's line is fitted where α is 30,000 to 200,000 per cm, and no gap is given where it ends well below the cells' lowest transitions. The index is at 633 nm, from ε∞ in a finite field, with that spectrum's dispersion.", "check_against_measurements": {"summary": "Against measurements on dense films and bulk glasses of oxides and oxynitrides, this method's mean error, and its root-mean-square error in a change, were: density 1% low and 5% (45 cases); Young's modulus 18% low and 21% (29 cases); index 1% high and 3% (34 cases); dielectric constant κ 3% low and 37% (76 cases); Tauc gap 13% low and 23% (31 cases, and 1 with no value). Over amorphous materials of all sorts, they were 1% high and 2% for 50 bond lengths, and 1% high and 13% for 53 coordination numbers. No formation energy or thermal conductivity was compared.", "properties": {"density": {"bar": "met", "least_change_taken_as_resolved": "12%"}, "Young's modulus": {"bar": "missed, with an error in a change of 21% (23% among films), against a bar of 11% and 64% for predicting no change", "least_change_taken_as_resolved": "26%"}, "refractive index": {"bar": "missed, with an error in a change of 4.1% among films, against a bar of 3.5% and 19% for predicting no change", "least_change_taken_as_resolved": "7%"}, "dielectric constant κ": {"bar": "missed, with an error in a change of 37% (45% among films), against a bar of 15% and 90% for predicting no change", "least_change_taken_as_resolved": "57%"}, "Tauc gap": {"bar": "missed, with an error in a change of 23%, against a bar of 9% and 39% for predicting no change", "least_change_taken_as_resolved": "26%"}, "mean bond length": {"bar": "missed, with an error in a change of 2.7% among films, against a bar of 2% and 22% for predicting no change", "least_change_taken_as_resolved": "4%"}, "mean coordination number": {"bar": "missed, with an error in a change of 13% (15% among films), against a bar of 10% and 69% for predicting no change", "least_change_taken_as_resolved": "17%"}}}, "atoms_in_the_cell": {"Ba": 3, "O": 65, "Si": 31}, "density_g_per_cm3": 2.706, "youngs_modulus_gpa": 63.997, "mean_coordination": 4.147, "mean_bond_length_angstrom": 1.772, "formation_energy_ev_per_atom": -2.996, "bulk_modulus_gpa": 39.135, "shear_modulus_gpa": 26.069, "failures": [], "structure_from_the_learned_potential": {"cubic_cell_side_angstrom": 11.341, "positions_angstrom": {"Ba": [[5.583, 2.31, 4.023], [10.432, 10.067, 9.743], [1.483, 0.789, 6.208]], "O": [[6.271, 9.856, 6.695], [0.36, 8.471, 0.916], [5.281, 9.049, 1.752], [5.64, 10.677, 11.234], [4.823, 5.395, 1.164], [1.78, 3.301, 1.253], [9.489, 0.011, 0.098], [2.117, 4.676, 4.394], [8.94, 10.025, 3.579], [8.43, 2.414, 0.49], [3.816, 0.594, 9.695], [5.809, 6.889, 3.388], [2.454, 6.644, 0.84], [6.49, 3.872, 2.472], [5.716, 9.444, 4.197], [7.153, 5.599, 5.427], [5.407, 7.463, 5.827], [0.53, 5.553, 7.924], [6.745, 11.236, 2.397], [2.267, 10.144, 4.959], [1.305, 7.114, 6.03], [0.18, 3.253, 3.399], [9.318, 5.73, 10.417], [11.333, 3.977, 5.902], [2.886, 5.076, 6.85], [10.973, 1.929, 1.176], [10.337, 0.817, 5.781], [2.097, 0.187, 0.26], [8.445, 11.174, 7.323], [7.927, 2.49, 9.318], [9.472, 5.816, 6.744], [2.692, 7.274, 8.204], [5.944, 1.801, 10.812], [2.945, 4.496, 10.72], [7.467, 4.525, 7.794], [6.688, 4.2, 11.087], [7.747, 0.627, 4.804], [7.553, 9.321, 8.903], [7.511, 6.058, 1.195], [5.062, 8.413, 8.873], [2.558, 8.548, 10.411], [2.235, 9.945, 2.287], [9.047, 1.069, 2.577], [1.011, 8.134, 3.613], [10.37, 8.26, 5.256], [1.806, 2.27, 10.059], [1.762, 1.181, 2.698], [9.179, 7.958, 0.34], [10.768, 6.056, 1.192], [1.284, 11.273, 9.016], [8.19, 2.309, 6.659], [3.471, 2.723, 5.562], [4.266, 6.562, 10.264], [3.527, 8.13, 3.574], [0.499, 6.861, 10.328], [7.217, 7.089, 7.673], [0.239, 4.259, 10.679], [4.676, 4.965, 4.917], [9.965, 3.647, 8.096], [7.842, 8.273, 5.104], [7.047, 7.185, 10.27], [4.22, 0.256, 1.954], [6.166, 0.193, 8.731], [9.636, 7.749, 2.879], [11.16, 5.888, 4.2]], "Si": [[7.095, 10.529, 7.908], [2.218, 0.689, 10.046], [0.294, 7.335, 4.794], [1.674, 3.556, 10.997], [6.339, 8.774, 5.524], [0.52, 4.449, 4.426], [8.111, 0.023, 3.318], [10.871, 5.664, 10.935], [8.817, 0.9, 6.09], [1.867, 6.254, 7.273], [10.668, 4.767, 7.167], [0.797, 2.403, 2.168], [8.224, 6.678, 11.235], [10.359, 7.622, 1.452], [5.053, 8.331, 3.183], [6.38, 4.846, 1.244], [9.172, 8.571, 4.213], [7.268, 2.737, 10.778], [6.649, 7.948, 8.929], [5.5, 10.643, 1.503], [9.481, 1.293, 1.016], [1.51, 7.681, 0.013], [5.737, 6.172, 4.862], [2.266, 9.171, 3.728], [7.842, 5.81, 6.889], [8.394, 3.216, 7.984], [3.644, 5.73, 0.15], [5.361, 0.481, 10.107], [3.275, 4.289, 5.478], [3.646, 7.758, 9.406], [2.571, 0.076, 1.791]]}}, "structure_relaxed_by_dft": {"cubic_cell_side_angstrom": 11.253, "positions_angstrom": {"Ba": [[5.355, 2.139, 3.873], [10.36, 9.849, 9.581], [1.471, 0.756, 6.164]], "O": [[6.152, 9.804, 6.625], [0.324, 8.438, 0.983], [5.285, 8.902, 1.67], [5.616, 10.528, 11.044], [4.747, 5.318, 1.207], [1.83, 3.292, 1.213], [9.47, 0.013, 11.229], [2.122, 4.623, 4.409], [8.862, 9.948, 3.615], [8.381, 2.397, 0.491], [3.767, 0.577, 9.57], [5.804, 6.771, 3.356], [2.399, 6.597, 0.872], [6.426, 3.773, 2.471], [5.656, 9.333, 4.124], [7.136, 5.548, 5.419], [5.319, 7.363, 5.781], [0.553, 5.492, 7.922], [6.729, 11.112, 2.294], [2.404, 10.094, 4.87], [1.319, 7.07, 6.035], [0.205, 3.23, 3.354], [9.218, 5.727, 10.338], [11.249, 3.932, 5.889], [2.917, 5.04, 6.858], [10.946, 1.926, 1.099], [10.252, 0.866, 5.628], [2.043, 0.179, 0.207], [8.373, 11.104, 7.159], [7.825, 2.423, 9.25], [9.42, 5.796, 6.764], [2.662, 7.249, 8.217], [5.865, 1.762, 10.781], [2.916, 4.522, 10.564], [7.4, 4.516, 7.813], [6.612, 4.169, 11.007], [7.65, 0.703, 4.684], [7.507, 9.313, 8.814], [7.428, 6.003, 1.228], [5.007, 8.437, 8.82], [2.524, 8.562, 10.401], [2.234, 9.823, 2.212], [9.078, 0.987, 2.492], [0.991, 8.115, 3.635], [10.293, 8.215, 5.306], [1.782, 2.268, 9.921], [1.806, 1.17, 2.65], [9.069, 7.928, 0.407], [10.66, 6.012, 1.217], [1.244, 11.171, 8.866], [8.117, 2.342, 6.583], [3.419, 2.642, 5.602], [4.265, 6.607, 10.272], [3.502, 7.986, 3.472], [0.464, 6.877, 10.275], [7.141, 7.073, 7.639], [0.228, 4.254, 10.594], [4.674, 4.843, 4.897], [9.887, 3.598, 8.092], [7.758, 8.198, 5.136], [6.967, 7.204, 10.232], [4.213, 0.203, 1.854], [6.114, 0.275, 8.593], [9.54, 7.663, 2.94], [11.082, 5.849, 4.202]], "Si": [[7.031, 10.496, 7.792], [2.168, 0.68, 9.907], [0.296, 7.29, 4.809], [1.67, 3.551, 10.866], [6.236, 8.689, 5.487], [0.522, 4.403, 4.413], [8.07, 0.028, 3.243], [10.768, 5.652, 10.865], [8.734, 0.957, 5.962], [1.884, 6.207, 7.279], [10.596, 4.715, 7.165], [0.833, 2.392, 2.12], [8.124, 6.652, 11.187], [10.25, 7.574, 1.506], [5.036, 8.196, 3.104], [6.31, 4.78, 1.269], [9.086, 8.504, 4.259], [7.192, 2.7, 10.714], [6.585, 7.954, 8.885], [5.495, 10.497, 1.404], [9.463, 1.266, 0.932], [1.478, 7.674, 0.074], [5.713, 6.068, 4.835], [2.298, 9.085, 3.673], [7.786, 5.783, 6.891], [8.31, 3.188, 7.946], [3.603, 5.707, 0.174], [5.311, 0.478, 9.983], [3.271, 4.216, 5.497], [3.617, 7.778, 9.399], [2.56, 0.044, 1.719]]}}, "run_times": ["melt and quench on the learned potential PET-MAD-S 1.6 (with VASP's single points, to correct its pressure), 6 runs (99 atoms): 3,433 to 7,487 s each on 4 vCPUs (AMD EPYC, Intel Xeon).", "r²SCAN+rVV10 relaxation in VASP, 6 runs (99 atoms): 380 to 1,256 s each on 16 vCPUs (AMD EPYC).", "r²SCAN response to a field in VASP, 4 runs (99 atoms): 1,263 to 2,003 s each on 16 vCPUs (AMD EPYC).", "r²SCAN+rVV10 force constants in VASP, 4 runs (99 atoms): 427 to 953 s each on 16 vCPUs (AMD EPYC).", "r²SCAN+rVV10 elastic constants in VASP, 6 runs (99 atoms): 826 to 1,284 s each on 16 vCPUs (AMD EPYC).", "HSE06 levels in VASP, 4 runs (99 atoms): 174 to 250 s each on 16 vCPUs (AMD EPYC, Intel Xeon).", "r²SCAN optical spectrum in VASP, 4 runs (99 atoms): 462 to 552 s each on 16 vCPUs (AMD EPYC, Intel Xeon)."]}